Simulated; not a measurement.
{"what": "The passage of one Bi atom through monolayer 1H-TaS₂ with two S vacancies, one in each face and as close as they can be.", "series": ["Metals through monolayer 1H-TaS₂ with two S vacancies, one in each face and as close as they can be (the metal changes)", "Bi through openings in monolayer 1H-TaS₂ (the opening changes)", "Bi through sheets with two chalcogen vacancies, one in each face and as close as they can be (the sheet changes)"], "method": "Plane-wave PAW DFT in our DFT code, with a smooth cutoff about 330 eV, Gaussian smearing of 0.1 eV, a dipole correction and a search for lower electronic states at each minimum and top. Structures, and every value that names no other method, are from rev-vdW-DF2 on a shifted 2×2 k-mesh, at its own lattice constant. The values of r²SCAN+rVV10, RPBE are single points at those structures, and not their own minima or saddles. RPBE has no dispersion. In our tests r²SCAN+rVV10 made cells of this sheet magnetic with no guest, which is probably false and makes that method's values noisy. Each value under energies includes the change that rev-vdW-DF2 gave on a shifted 4×4 k-mesh. The periodic cell is neutral, with one guest, and the sheet free-standing, with no substrate, metal film or field. Energies are static, with no zero-point or thermal terms, and with collinear spin and no spin–orbit coupling.", "search": "The learned potential PET-MAD-S 1.6 proposed the structures: it dropped the atom on up to ten spots of each face (or of one, where they're alike) and put it at 16 random places in the sheet, all within 2.5 Å of the defect's middle, and relaxed 10 ways through, of which 1 had its minima relaxed in DFT. The minima and tops given here were then relaxed in rev-vdW-DF2, with every atom free and the cell fixed, the tops by a climbing elastic band. The atom was also dropped into the widest channel in rev-vdW-DF2 itself. The path is the lowest over all those hops, which may be joined through copies by symmetry. Hops that looked far lower than the highest weren't climbed. No path was tried on which the atom stays behind in place of one of the sheet's, so a lower route may exist.", "lab_check": "The barriers are unchecked, as we found no measured one for a metal's passage through a known opening. Against related measurements, mostly on supported sheets or bulk crystals, r²SCAN+rVV10 missed two of our marks. Taking a top under the free atom's energy plus 0.3 eV as passable, it gave 4 of 5 reported outcomes (3 of them inferred with DFT's help), but not the only one that was blocked, Au at bilayer silica. For K on graphene it gave a binding 46% (0.46 eV) stronger, and a height just over 7% lower, than those on graphite, against marks of 25% and 7%. It met our marks on 6 bond lengths in graphene's holes (1.2% off on average; 4 are EXAFS fits of N-doped carbon powders) and on adatoms' sites and magnetism (5 of 6 right, but not Co's site).", "known_errors": "The search can miss a lower path or minimum. A second one, with other random starts and twice the effort, moved 5 of 58 random cases' barriers by over 0.1 eV: one down by 0.4 eV (53%), and four up by 8 to 14%. Another learned potential led DFT to a barrier over 0.1 eV lower in 2 of 27 (by 4 to 5%), and to such a deeper minimum in 1 of 28 (by 7% of its binding). Cells about twice as large moved 10 barriers by 0.05 eV on average (1.5% of their mean, but 45% of the smallest), and their binding energies by up to 7%, though the cases that depend most on the k-mesh weren't among them. In 4 cases VASP, on the same structures, differed by up to 0.02 eV in the barrier (at most 8%) and up to 0.13 eV in the binding energy (29% of that one).", "definitions": "A minimum counts if the guest has pulled none of the sheet's atoms from its place and lies within 3.3 Å of the defect's axis, or else only where no other was found. A landing is the lowest such one that an atom dropped from that side relaxed into, which can lie within the sheet, or at which the proposed paths stopped at over 2.1 Å from the middle on that side, if the way from there has the same top. A barrier is the path's top over that landing, so it leaves out the energy to get away again afterwards. The binding energy is the free atom's and the empty sheet's, less that of the deepest minimum that counts, which needn't lie on the path. A height is over the sheet's middle plane, as that lies about the atom. The solid metal is rhombohedral Bi.", "empty_sheet": {"cell": "Ta16S30", "unstrained_lattice_constant_A": 3.325, "faces_are_alike": true, "widest_straight_channel_radius_to_the_nuclei_A": 1.89, "cell_moment_muB": {"rev-vdW-DF2": 0.0, "r²SCAN+rVV10": 0.42, "RPBE": 0.0}, "work_function_of_the_upper_face_eV": 5.96, "about": "This is the lowest form that was found from starts near the plain cut. One whose atoms have hopped to other sites could be lower.", "largest_move_as_the_opening_relaxed_A": 0.08}, "free_atom_moment_muB": {"rev-vdW-DF2": 3.0, "r²SCAN+rVV10": 3.0, "RPBE": 3.0}, "energies": {"barrier_from_above_eV": {"rev-vdW-DF2": 2.07, "r²SCAN+rVV10": 1.84, "RPBE": 2.45}, "binding_energy_eV": {"rev-vdW-DF2": 3.32, "r²SCAN+rVV10": 2.94, "RPBE": 2.32}, "top_over_the_free_atom_eV": {"rev-vdW-DF2": -1.25, "r²SCAN+rVV10": -1.1, "RPBE": 0.13}, "deepest_minimum_over_the_solid_metal_eV": {"rev-vdW-DF2": -0.54}, "top_over_the_solid_metal_eV": {"rev-vdW-DF2": 1.53}, "deepest_minimum_over_an_adatom_on_the_perfect_sheet_eV": {"rev-vdW-DF2": -0.95, "r²SCAN+rVV10": -1.32, "RPBE": -0.88}, "top_over_an_adatom_on_the_perfect_sheet_eV": {"rev-vdW-DF2": 1.12, "r²SCAN+rVV10": 0.53, "RPBE": 1.57}}, "agreement": {"barrier_from_above": "The 3 functionals span 0.61 eV (29% of rev-vdW-DF2's value), and agree on the sign.", "binding_energy": "The 3 functionals span 1.00 eV (30% of rev-vdW-DF2's value), and agree on the sign.", "top_over_the_free_atom": "The 3 functionals span 1.38 eV (110% of rev-vdW-DF2's value), and differ in sign."}, "rates": {"about": "log₁₀ of the passages a second of an atom at the upper landing, by Arrhenius's law with an assumed, and not calculated, attempt frequency of 10¹³ per second. It leaves out getting away on the far side, and the atom's leaving by easier ways.", "at_100_C": {"rev-vdW-DF2": -15.0, "r²SCAN+rVV10": -11.9, "RPBE": -20.1, "spread_in_decades": 8.2}, "at_400_C": {"rev-vdW-DF2": -2.5, "r²SCAN+rVV10": -0.8, "RPBE": -5.3, "spread_in_decades": 4.6}}, "landing_from_above": {"height_A": 2.46, "nearest_neighbours_A": {"Ta": [3.05, 3.07, 3.07]}, "guest_hirshfeld_moment_muB": 0.0, "guest_bader_charge_e": 0.34, "largest_move_of_a_sheet_atom_A": 0.19, "cell_moment_muB": {"rev-vdW-DF2": 0.0, "r²SCAN+rVV10": 1.9, "RPBE": 0.0}, "work_function_of_the_upper_face_eV": 5.72}, "top_of_the_path": {"height_A": -0.19, "nearest_neighbours_A": {"Ta": [2.63, 2.63, 2.64]}, "guest_hirshfeld_moment_muB": 0.0, "guest_bader_charge_e": -0.37, "largest_move_of_a_sheet_atom_A": 0.93, "cell_moment_muB": {"rev-vdW-DF2": 0.0, "r²SCAN+rVV10": 1.2, "RPBE": 0.0}, "work_function_of_the_upper_face_eV": 5.86, "energy_of_bending_the_sheet_alone_eV": 2.47}, "path": {"about": "From above to below, in rev-vdW-DF2, without the finer mesh. Energies count from the landing from above, and the images' include the smearing's entropy.", "steps": [{"minimum_eV": 0.0, "height_A": 2.46, "nearest_neighbours_A": {"Ta": [3.05, 3.07, 3.07]}}, {"hop": "climbed", "top_eV": 2.09, "images_height_A": [2.46, 2.17, 1.47, 0.74, -0.19, -1.12, -1.67, -2.15, -2.46], "images_eV": [0.0, 0.64, 0.99, 1.79, 2.11, 1.34, 0.8, 0.65, 0.0], "images_cell_moment_muB": [0, 0, 0, 0, 0, 0, 0, 0, 0]}, {"minimum_eV": 0.0, "height_A": -2.46, "nearest_neighbours_A": {"Ta": [3.05, 3.07, 3.07]}}], "crosses_this_far_from_the_axis_A": 0.0}, "structures": {"about": "Cartesian positions in Å, from rev-vdW-DF2, of the guest and of 24 of the sheet's atoms about its way.", "cell": [[13.302, 0.0, 0.0], [-6.651, 11.52, 0.0], [0.0, 0.0, 17.0]], "empty": ["Ta -1.70 0.98 0.00", "Ta -3.27 3.82 0.00", "S -1.63 2.81 1.59", "S -1.63 2.81 -1.59", "Ta 1.66 -4.81 0.00", "Ta 0.00 -1.87 0.00", "S 1.60 -2.83 1.56", "S 1.60 -2.83 -1.56", "Ta 1.62 0.94 0.00", "S 3.25 0.03 1.56", "S 3.25 0.03 -1.56", "Ta -0.02 3.83 0.00", "S 1.65 2.81 1.55", "S 1.65 2.81 -1.55", "Ta 3.28 -1.90 0.00", "Ta 4.99 0.97 0.00", "Ta 3.32 3.88 0.00", "Ta -4.94 0.92 0.00", "S -3.25 0.01 1.59", "S -3.25 0.01 -1.59", "Ta -1.70 -4.82 0.00", "Ta -3.33 -1.90 0.00", "S -1.61 -2.83 1.55", "S -1.61 -2.83 -1.55"], "landing_from_above": ["Bi -0.03 0.02 2.43", "Ta -1.55 0.89 -0.07", "Ta -3.32 3.85 0.00", "S -1.62 2.81 1.54", "S -1.65 2.82 -1.57", "Ta 1.69 -4.80 0.01", "Ta 0.01 -1.78 -0.06", "S 1.62 -2.81 1.54", "S 1.61 -2.84 -1.56", "Ta 1.54 0.88 -0.06", "S 3.24 0.00 1.54", "S 3.26 0.02 -1.56", "Ta 0.00 3.79 -0.01", "S 1.61 2.80 1.55", "S 1.65 2.81 -1.57", "Ta 3.30 -1.90 0.00", "Ta 5.00 0.94 0.01", "Ta 3.30 3.85 0.01", "Ta -4.99 0.95 0.00", "S -3.24 0.00 1.54", "S -3.27 0.02 -1.57", "Ta -1.68 -4.79 0.01", "Ta -3.28 -1.90 -0.01", "S -1.62 -2.80 1.55", "S -1.61 -2.83 -1.57"], "top_of_the_path": ["Bi -0.01 0.00 -0.27", "Ta -2.19 1.27 0.48", "Ta -3.42 3.89 0.12", "S -1.61 3.08 1.84", "S -1.72 2.87 -1.38", "Ta 1.68 -4.92 0.02", "Ta 0.02 -2.61 -0.56", "S 1.60 -2.84 1.35", "S 1.91 -3.05 -1.85", "Ta 2.27 1.29 -0.56", "S 3.26 0.03 1.35", "S 3.60 -0.13 -1.85", "Ta -0.01 3.90 0.05", "S 1.70 2.80 1.41", "S 1.59 3.16 -1.76", "Ta 3.38 -1.95 -0.13", "Ta 5.10 1.00 0.02", "Ta 3.41 3.89 0.02", "Ta -5.08 1.02 0.12", "S -3.47 -0.14 1.84", "S -3.34 0.06 -1.38", "Ta -1.66 -4.90 0.02", "Ta -3.39 -1.94 0.05", "S -1.58 -2.87 1.41", "S -1.94 -2.96 -1.76"]}, "run_times": ["relaxation with rev-vdW-DF2 in our DFT code (3 atoms): 9 s on 8 vCPUs (AMD EPYC).", "starting structures, relaxed by the learned potential PET-MAD-S 1.6 (46 atoms): 27 s on 4 vCPUs (AMD EPYC).", "rev-vdW-DF2 relaxations in our DFT code, with searches for lower electronic states, 17 runs (46 to 47 atoms): 79 to 207 s each on 16 vCPUs (AMD EPYC).", "a search for resting places and paths, by the learned potential PET-MAD-S 1.6 (47 atoms): 575 s on 8 vCPUs (AMD EPYC).", "rev-vdW-DF2 climbing elastic band in our DFT code, with a search for lower electronic states at its top (47 atoms): 650 s on 16 vCPUs (AMD EPYC).", "single points in our DFT code, with searches for lower electronic states, by rev-vdW-DF2, r²SCAN+rVV10, RPBE, 4 runs (1 to 47 atoms): 38 to 1,758 s each on 16 vCPUs (AMD EPYC).", "single points in our DFT code, with searches for lower electronic states, by rev-vdW-DF2 (46 atoms): 115 s on 16 vCPUs (AMD EPYC).", "rev-vdW-DF2 relaxation of the solid metal in our DFT code (2 atoms): 13 s on 8 vCPUs (Intel Xeon)."]}